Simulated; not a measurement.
{"formula": "LiCoO2", "space_group": "R-3m", "property": "the electronic and static permittivities, Born charges and optical vibrations at Γ", "method": {"name": "the dielectric response, starting from the crystal as relaxed in HSEsol", "program": "our DFT code", "run_in": "HSEsol", "as_run": ["Our DFT code calculated the response to a field and the vibrations at Γ by perturbation theory in HSEsol, for the relaxed crystal."], "by_quantity": ["birefringence: HSEsol, of the electrons alone, at long wavelengths; in size", "refractive index: HSEsol, of the electrons alone, at long wavelengths"], "in_general": "Perturbation theory gives the electronic permittivity and, except in most magnets, the Born charges. Where it can't take the ground state's functional, another stands in. Harmonic vibrations give the ions' part. Against measurements, r²SCAN's electronic permittivity was typically 5% off (HSE06's 2%), at worst 31% high or 66% low, and the top frequency 3%. Across 120 crystals, r²SCAN's static permittivity was typically 4% off below 20, and 21% above. Our DFT code gives the electrons' response and force constants. A repeat uses VASP. Our own scripts take slopes where runs give only forces or Berry phases, impose symmetry and sum rules, find the modes, and apply Gonze and Lee's formulas."}, "notes": ["Our DFT code calculated the response to a field and the vibrations at Γ by perturbation theory in HSEsol, for the relaxed crystal."], "values": {"electronic_permittivity": 4.91, "static_permittivity": 12.0, "refractive_index": 2.215, "birefringence": 0.499, "lowest_optical_vibration_at_Γ_in_cm⁻¹": 247, "highest_vibration_at_Γ_without_the_longitudinal_shift_in_cm⁻¹": 644, "highest_vibration_at_Γ_with_the_longitudinal_shift_in_cm⁻¹": 754}, "structure": {"cell": {"a": 2.774, "c": 13.866}, "sites": [["Li", "3a", 0, 0, 0], ["Co", "3b", 0, 0, 0.5], ["O", "6c", 0, 0, 0.239]], "relaxed_in": "HSEsol", "starting_structure": "a measured one from the Crystallography Open Database"}, "notes_on_the_results": {"notes": ["Electronic permittivity ε∞, with the ions held: 5.61 in the plane of a and b and 3.50 along c, with a mean of 4.91. Well below the gap and above the vibrations, the mean gives a refractive index of 2.215, and the birefringence is 0.499, with the lower index for a field along c.", "Born charges in e, as means over directions: Li +1.30 (principal values +1.13, +1.13 and +1.65), Co +2.38 (principal values +1.07, +3.03 and +3.03), O −1.84 (principal values −2.08, −2.08 and −1.36).", "Static permittivity, with the ions free and the cell held: 13.5 in the plane of a and b and 8.81 along c, with a mean of 12.0. Of the 7.06 that the ions add to the mean, 3.14 comes from the vibration at 247 cm⁻¹ (kinetic energy 93% Li), 2.15 from that at 589 cm⁻¹ (65% O and 35% Co) and 1.65 from that at 420 cm⁻¹ (88% Li and 12% O). The polar vibrations' mean frequency, weighted by what each adds and taken over inverse squares, is 324 cm⁻¹.", "Optical vibrations at Γ, without the longitudinal shift, in cm⁻¹: 247* (×2), 420*, 538 (×2), 589* (×2), 639, 644*. Those marked * are infrared-active. The lowest one's kinetic energy is 93% Li, and the highest one's 56% O and 39% Co. With the field that a long polar wave brings, the highest frequency in any direction is 754 cm⁻¹, and that vibration's kinetic energy is 67% O and 27% Co."]}, "run_times": {"this_calculation": ["Our DFT code, HSEsol DFPT Γ-point phonons with their ground state (4 atoms, 500 k-points): 61 s on 16 vCPUs (Intel Xeon).", "Our DFT code, HSEsol single point (4 atoms, 196 k-points): 5 s on 16 vCPUs (Intel Xeon).", "Our DFT code, HSEsol DFPT permittivity and Born charges with their ground state (4 atoms, 196 k-points, 256-point k-mesh for the field's response in a reduced basis, 5×5×5 k-mesh for the exact exchange in that response): 2.4 min on 16 vCPUs (AMD EPYC).", "Together these used 56 vCPU-minutes."]}}